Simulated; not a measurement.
{"formula": "BaCrF4", "space_group": "I4/mcm", "property": "orbital make-up of the electronic states", "method": {"name": "r²SCAN+U (U = 1 eV on Cr), with Löwdin's projections of the states", "program": "our DFT code", "known_error": "In our tests on eleven compounds of Cr to Ni, VASP's U, which acts on other orbitals than our DFT code's, gave the d states 1 to 9 points more of the valence edge, in one made the lowest empty state another band's, and moved the d states' centre up by up to 0.4 eV and the anion's p down by up to 0.6 in the five where those were compared, while another choice of orbitals often changes a share by 10 to 60% of itself."}, "notes": ["Our DFT code projects the states on free atoms' orbitals, made orthogonal by Löwdin's method, and our own script averages over energy, so counts and shares are approximate.", "A shell's centre is the mean energy of the middle 80% of its filled states, over all its element's atoms, and its marks are the means around their 10% and 90% points. Its count includes its share of the bonds, so a formally empty shell has one too.", "What a shell has below the lowest energy that is counted, as in the 2s bands of N, O and F, is left out, so its count can be short.", "Energies are from the valence-band top, and states are counted down to −12 eV, or −17 for Ba 5p. A shell may have gaps between its marks, so its centre is a mean and needn't be a level. Weight in a distant band can pull a mark far out, and the centre too.", "The U lowers the filled states of the shell that it acts on and raises the empty ones, so these figures depend on its size.", "The shares of the highest filled and the lowest empty state are means over any states that are degenerate with them. Those within 0.3 eV can differ, since a flatter band nearby can outweigh that state.", "The rest of the states lies in shells that aren't named, such as most elements' outer s, or in no orbital, as between the atoms. At the lowest empty state it is so large that the named shells are a poor description. Most metals' empty p shells aren't projected on, so their neighbours' counts and shares take in part of that weight.", "The empty d shell of Ba is projected on for the shares, and not for the counts.", "The d shell of Ba is wide enough to take in part of the neighbours' states, so its weight in the filled states can be too high.", "These states are calculated without spin–orbit coupling, which would split Ba 5p.", "The remaining notes are on the crystal's structure and ground state.", "In our tests on five chlorides and bromides, the gap in r²SCAN with a U was up to 1.5 eV too narrow. We have tested no fluoride, whose gap may be several eV too narrow.", "r²SCAN+U can choose the wrong magnetic order, or give one to a crystal that really has none."], "caution": "The crystal's structure or ground state is in some doubt; see the notes after the results.", "structure": {"cell": {"a": 6.016, "c": 11.216}, "sites": [["Ba", "4a", 0, 0, 0.25], ["Cr", "4d", 0, 0.5, 0], ["F", "16l", 0.1654, 0.6654, 0.122]], "relaxed_in": "r²SCAN+U (U = 1 eV on Cr)", "starting_structure": "a guess, made by putting other elements into another crystal's structure, and relaxing or resizing it with learned potentials"}, "values": {"filled_shells": {"Ba 5p": {"electrons_per_atom": 5.9, "centre_eV": -11.65, "lower_mark_eV": -11.8, "upper_mark_eV": -10.0}, "Cr 3d": {"electrons_per_atom": 4.3, "centre_eV": -0.98, "lower_mark_eV": -5.3, "upper_mark_eV": -0.1}, "F 2p": {"electrons_per_atom": 5.8, "centre_eV": -4.74, "lower_mark_eV": -5.7, "upper_mark_eV": -3.9}}, "shares_within_0.3_eV_of_the_valence_band_top_percent": {"Cr 3d": 83, "F 2p": 10, "the rest": 6}, "shares_within_0.3_eV_of_the_conduction_band_bottom_percent": {"Cr 3d": 55, "Ba 5d": 8, "F 2p": 7, "the rest": 30}, "shares_of_the_highest_filled_state_percent": {"Cr 3d": 80, "F 2p": 12, "the rest": 8}, "shares_of_the_lowest_empty_state_percent": {"Cr 3d": 19, "Ba 5d": 9, "F 2p": 2, "the rest": 71}, "other_spins_edge_below_the_valence_band_top_eV": 3.67, "other_spins_edge_above_the_conduction_band_bottom_eV": 0.22, "top_and_bottom_have_opposite_spins": true}, "ground_state": {"method": "r²SCAN+U", "program": "our DFT code", "energy_above_hull_meV_per_atom": 50, "magnetic_order": "ferromagnetic", "kind_of_order_is_decided_in_this_method": false}, "notes_on_the_results": {"notes": ["The highest energy at which Ba 5p holds most of the states is −11.43 eV, and the next band begins 4.95 eV above that.", "The remaining notes are on the crystal's structure and ground state.", "The lowest calculated mixture of competing phases rests on the fitted energy of Cr, with which that metal's compounds are usually off by 0.1 eV for each of its atoms, and seldom by over 0.3. Alloys and other metal-rich compounds of Cr are left out in r²SCAN+U, and one of them might lower the mixture.", "The magnetic order is undecided, since the lowest states are too close to rank with confidence.", "The gap depends on the order: in r²SCAN+U and on the same k-points, another state, with opposed spins and no net moment, has a gap that is 0.21 eV wider.", "The electrons with a U may settle in several states, and this is the lowest that a search found in this cell."]}, "run_times": {"this_property": ["Our DFT code, r²SCAN+U single point with density of states, 2 runs (12 atoms, 5×5×5 k-mesh, 11×11×11 k-mesh for the density of states, spin-polarised): 29 to 40 s each on 16 vCPUs (AMD EPYC).", "Of these, the runs added for the analysis of the shells (methods run: r²SCAN+U) used 11 vCPU-minutes.", "Of these, the runs added for the analysis of the band edges (methods run: r²SCAN+U) used 7.7 vCPU-minutes.", "A calculation may also rest on runs that weren't added for it."]}}